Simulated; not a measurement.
{"series": "Crystals of Hf with 2 ligands bound by 1 N, 1 ligand bound by 10 C", "what_changes": "the ligands, or the crystal's form", "about": "These values are gathered from the members' own records, and the series may have further members that aren't given here. A pair of members is compared in the methods that have both. The methods disagree on it if two put it in opposite orders, each by more than any stated margin, and it's otherwise too close to tell if one is within that margin. Signs are counted likewise. A percentage is null where the mean size is within the margin. Agreement between methods doesn't show that they're right.", "quantities": [{"quantity": "the static energy of sublimation, in kJ/mol", "methods_and_checks": ["Plane-wave PAW DFT in VASP 6.6.1, at 520 eV, without spin–orbit coupling. rev-vdW-DF2 relaxed the crystal, with its cell and in its starting symmetry unless a mode at Γ proved clearly unstable, and the free molecule. r²SCAN-D4, r²SCAN+rVV10 and, in all but the dearest crystals, PBE0-D4 are single points on those structures. The compound is taken to stay this crystal and to evaporate whole: melting, other crystal forms, the loss of a ligand and decomposition weren't calculated, so a value doesn't show that it can be sublimed. In a check against measurements, rev-vdW-DF2 met our marks for enthalpies and temperatures, but missed our mark for changes between like compounds. They're mostly halides, carbonyls, cyclopentadienyls and β-diketonates, with no amide or alkoxide. Some vibrations, single points and gases' shapes were redone after its first scores. On 69 measured crystals the enthalpy's mean error was 13% in rev-vdW-DF2, 13% in r²SCAN-D4, 19% in r²SCAN+rVV10 and 11% in PBE0-D4, with biases of +8%, +3%, +17% and +3%. Part of that is the measurements', as two of one compound differ by 13% on average, in the 39 that have several. In rev-vdW-DF2 the change between 92 like pairs was off by 14 kJ/mol (81% of its mean size), with the right sign in 40 of the 53 changes of 10 kJ/mol or more. On 29, the kelvins at which a measured pressure is reached were off by 8%, 12%, 8% and 12%, in that order of methods, and the pressures by a mean 1.0, 1.6, 1.0 and 1.7 powers of ten. For the 16 metal-organics, hypothetical packings included, log10 of the calculated pressure over the measured one averaged +1.2, +1.9, +0.1 and +2.4, and 9 M(acac)3's entropies of sublimation were 12 to 20% too high, which r²SCAN+rVV10's high enthalpies offset. Hypothetical packings were off by 24% in 25 enthalpies and 15% in 6 temperatures, in rev-vdW-DF2. The worst temperature, ZrBr4's, was off by -44%."], "members": [{"member": "Hf(C13H14Si)(NMe2)2 (C13H14Si is c1c[cH-]c([Si]2(c3cc[cH-]c3)CCC2)c1; NMe2 is C[N-]C) in P-1, hypothetical, packed as its analogue in COD 4077259", "rev-vdW-DF2": 128.1, "r²SCAN-D4": 108.9, "r²SCAN+rVV10": 130.7, "PBE0-D4": 103.9}, {"member": "Hf(C14H18Si2)(NEt2)2 (C14H18Si2 is C[Si]1(C)c2ccc[c-]2[Si](C)(C)c2ccc[c-]21; NEt2 is CC[N-]CC) in P2_1/c, hypothetical, packed as its analogue in COD 4077258", "rev-vdW-DF2": 147.6, "r²SCAN-D4": 125.0, "r²SCAN+rVV10": 149.6, "PBE0-D4": 119.3}], "agreement": {"margin": 2.0, "all methods": {"on_each_member's_sign": {"agree": 2, "disagree": 0}, "on_each_pair's_order": {"agree": 1, "disagree": 0}}, "r²SCAN-D4 against rev-vdW-DF2": {"on_each_member's_sign": {"agree": 2, "disagree": 0}, "on_each_pair's_order": {"agree": 1, "disagree": 0}, "mean_difference": -20.9, "mean_absolute_difference_as_percent_of_the_mean_size": 15.2, "mean_absolute_difference_in_changes_between_members_as_percent_of_their_mean_size": 17.4}, "r²SCAN+rVV10 against rev-vdW-DF2": {"on_each_member's_sign": {"agree": 2, "disagree": 0}, "on_each_pair's_order": {"agree": 1, "disagree": 0}, "mean_difference": 2.3, "mean_absolute_difference_as_percent_of_the_mean_size": 1.7, "mean_absolute_difference_in_changes_between_members_as_percent_of_their_mean_size": 3.1}, "PBE0-D4 against rev-vdW-DF2": {"on_each_member's_sign": {"agree": 2, "disagree": 0}, "on_each_pair's_order": {"agree": 1, "disagree": 0}, "mean_difference": -26.2, "mean_absolute_difference_as_percent_of_the_mean_size": 19.0, "mean_absolute_difference_in_changes_between_members_as_percent_of_their_mean_size": 21.0}}}]}